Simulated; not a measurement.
{"formula": "Al8C3N4", "space_group": "R-3m", "property": "Raman spectrum", "method": {"name": "harmonic modes at Γ, from force constants by perturbation theory in r²SCAN", "program": "The DFT code, with our own scripts for the modes and their symmetries", "known_error": "In our tests on 8 metals, half of 23 measured Raman lines were met within 2.1%, but three were 13 to 15% off."}, "notes": ["Only a few kinds of bond are examined in naming a mode's motion, so it may also stretch others.", "The lines' areas aren't calculated.", "The k-points can move a metal's low modes far: in our tests a denser mesh raised one by half in one metal, and made a large imaginary one real in another."], "caution": "Some of these results are doubtful; see the notes after them.", "values": {"lines_allowed_by_symmetry": 14, "strongest_line_cm-1": null, "strongest_line_percent_of_area": null, "strongest_line_efficiency_1e-9_per_cm_per_sr": null, "total_efficiency_1e-9_per_cm_per_sr": null, "lines": [{"frequency_cm-1": 110, "symmetry": "Eg", "kinetic_energy_and_motion": "Al 67%, N 32%"}, {"frequency_cm-1": 196, "symmetry": "Eg", "kinetic_energy_and_motion": "Al 72%, N 27%"}, {"frequency_cm-1": 197, "symmetry": "A1g", "kinetic_energy_and_motion": "Al 73%, N 22%"}, {"frequency_cm-1": 286, "symmetry": "Eg", "kinetic_energy_and_motion": "Al 72%, C 27%"}, {"frequency_cm-1": 314, "symmetry": "Eg", "kinetic_energy_and_motion": "Al 100%"}, {"frequency_cm-1": 355, "symmetry": "A1g", "kinetic_energy_and_motion": "Al 87%"}, {"frequency_cm-1": 440, "symmetry": "A1g", "kinetic_energy_and_motion": "Al 81%, N 16%"}, {"frequency_cm-1": 512, "symmetry": "Eg", "kinetic_energy_and_motion": "N 71%, Al 29%; stretches Al–N"}, {"frequency_cm-1": 524, "symmetry": "Eg", "kinetic_energy_and_motion": "N 68%, Al 32%; stretches Al–N"}, {"frequency_cm-1": 565, "symmetry": "A1g", "kinetic_energy_and_motion": "Al 83%"}, {"frequency_cm-1": 761, "symmetry": "A1g", "kinetic_energy_and_motion": "N 52%, Al 29%, C 19%; stretches Al–N"}, {"frequency_cm-1": 815, "symmetry": "A1g", "kinetic_energy_and_motion": "N 42%, C 39%, Al 18%; stretches Al–N and Al–C"}, {"frequency_cm-1": 816, "symmetry": "Eg", "kinetic_energy_and_motion": "C 72%, Al 28%; stretches Al–C"}, {"frequency_cm-1": 864, "symmetry": "A1g", "kinetic_energy_and_motion": "N 46%, Al 29%, C 25%; stretches Al–N and Al–C"}], "optical_modes_by_where_symmetry_allows_them": {"Raman": "7A1g + 7Eg", "infrared": "7A2u + 7Eu"}}, "structure": {"cell": {"a": 3.213, "c": 55.348}, "sites": [["Al", "6c", 0, 0, 0.0627], ["Al", "6c", 0, 0, 0.1501], ["Al", "6c", 0, 0, 0.2252], ["Al", "6c", 0, 0, 0.3158], ["C", "3a", 0, 0, 0], ["C", "6c", 0, 0, 0.1901], ["N", "6c", 0, 0, 0.0958], ["N", "6c", 0, 0, 0.2826]], "relaxed_in": "r²SCAN", "starting_structure": "a measured one from the Crystallography Open Database"}, "ground_state": {"method": "r²SCAN", "program": "dft", "energy_above_hull_meV_per_atom": 116, "magnetic_order": "none"}, "notes_on_the_results": {"notes": ["In r²SCAN the crystal has no gap, so any laser would be in resonance.", "A separate calculation of its harmonic spectrum, by frozen waves, found no imaginary mode at its own wavevectors."]}, "run_times": {"this_property": ["r²SCAN DFPT Γ-point phonons with their ground state (15 atoms, 625 k-points): 25 min on 16 vCPUs (AMD EPYC)."]}}